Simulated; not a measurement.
{"formula": "CrNi3Pt4", "space_group": "I4/mmm", "property": "magnetic moments under pressure", "method": {"name": "r²SCAN, from cells of slightly less and more volume with the shape and atoms relaxed, at 0 K", "program": "dft", "known_error": "In our tests of r²SCAN on three strongly magnetic metals, the net moment's fall with pressure was within 12% of the measured one in two of them, but three times too small in YFe₂, and in 29 crystals whose d ln m/d ln V was 1 or more, another meta-GGA found no magnetic order in half, and typically differed by a factor of two in the rest."}, "notes": ["The values leave out spin–orbit coupling.", "The remaining notes are on the crystal's structure and ground state.", "r²SCAN puts the magnetic metals Cr, Fe and Co too low in energy beside many of their compounds, so one that has been made can seem unstable, most of all where that element is among its competing phases.", "r²SCAN can give a metal moments that are too large, or that the real one lacks, and can choose the wrong order."], "caution": "The crystal's structure or ground state is in some doubt; see the notes after the results.", "structure": {"cell": {"a": 3.852, "c": 14.454}, "sites": [["Cr", "2a", 0, 0, 0], ["Ni", "2b", 0, 0, 0.5], ["Ni", "4e", 0, 0, 0.2506], ["Pt", "8g", 0, 0.5, 0.1274]], "relaxed_in": "r²SCAN", "starting_structure": "a calculated one from the Alexandria database"}, "values": {"log_moment_slope_with_log_volume": 1.8, "hydrostatic_bulk_modulus_GPa": 215}, "ground_state": {"method": "r²SCAN", "program": "dft", "energy_above_hull_meV_per_atom": 21, "magnetic_order": "ferrimagnetic", "kind_of_order_is_decided_in_this_method": false}, "notes_on_the_results": {"notes": ["With 2% less and more volume (steps of 0.02 in ln V), and the shape and atoms relaxed, in the same magnetic order, the pressure changes by +4.48 and −4.13 GPa, which is a bulk modulus of 215 GPa. Each 1% of volume changes a by 0.29% and c by 0.41%.", "The integral of the spin density's size, which is 0.90 μB per atom, changes by −4.15% when squeezed and by +3.03% when stretched, so d ln m/d ln V is 1.80. The net moment changes by −0.149 and +0.066 μB per formula unit.", "The remaining notes are on the crystal's structure and ground state.", "The magnetic order is undecided, since the lowest states are too close to rank with confidence."]}, "run_times": {"this_property": ["r²SCAN relaxation in a fixed cell, 7 runs (8 atoms, 800 k-points, spin-polarised): from 14 s to 28 s (both of those: 3 steps) on 16 vCPUs (AMD EPYC), summing to 2.2 min."]}}